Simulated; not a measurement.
{"formula": "BaNi", "space_group": "R-3m", "property": "Bader charges", "method": {"name": "r²SCAN+rVV10, with Bader's analysis of the density", "program": "our DFT code", "known_error": "In our tests on over 100 crystals, our DFT code's and VASP's mean charges of an element differed by 0.01 e in the median, and by about 0.3 e at most, in perchlorates, where our DFT code's match a calculation with all the electrons."}, "notes": ["A Bader charge is not an oxidation state: in a salt it's usually smaller, and in an alloy it also counts how the atoms share the space.", "Our own script averages the atoms' charges, and gives any maximum of the density on a bond between two like atoms of a non-metal or metalloid to those atoms.", "Electrons between the atoms, as in an electride, count as an atom's unless the density has a maximum there."], "caution": "The crystal's structure or ground state is in some doubt; see the notes after the results.", "values": {"mean_charges_e": {"Ba": 0.75, "Ni": -0.73}, "mean_basin_volumes_Å3": {"Ba": 42.7, "Ni": 20.4}, "electrons_outside_the_atoms_per_formula_unit": 0.02}, "structure": {"cell": {"a": 4.182, "c": 25.292}, "sites": [["Ba", "6c", 0, 0, 0.0816], ["Ni", "6c", 0, 0, 0.3332]], "relaxed_in": "r²SCAN+rVV10", "starting_structure": "a calculated one from the Alexandria database"}, "ground_state": {"method": "r²SCAN+rVV10", "program": "our DFT code", "energy_above_hull_meV_per_atom": 39, "magnetic_order": "antiferromagnetic", "kind_of_order_is_decided_in_this_method": false}, "notes_on_the_results": {"notes": ["The density has maxima away from the nuclei, whose 0.02 electrons per formula unit belong to no atom.", "The remaining notes are on the crystal's structure and ground state.", "The magnetic order is undecided, since the lowest states are too close to rank with confidence. DFT often gives a metal weak moments that the real one lacks, so this one's may not be real."]}, "run_times": {"this_property": ["Our DFT code, r²SCAN+rVV10 single point with Bader charges (8 atoms, 1,024 k-points, spin-polarised): 73 s on 16 vCPUs (Intel Xeon)."]}}